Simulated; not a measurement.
{"property": "core-level binding energies and their shifts (XPS)", "surface": "bare NiSi(010), in the setting Pnma, whose b is the shortest axis", "species": "SF4 (sulfur tetrafluoride), adsorbed whole. 1 of its F is bonded to 1 Ni of the surface; its S is bonded to 2 Si of the surface.", "structure_from": "r²SCAN+rVV10 in our DFT code relaxed it, after a search with a learned potential. It's the lowest structure found in which the adsorbate stays whole, but the search also met a lower product of a reaction. In that functional it lies at -1.37 eV from the clean slab and the free adsorbate.", "series": ["Core levels after adsorption of fluorinating gases on bare NiSi(010), in the setting Pnma, whose b is the shortest axis, changing the gas", "Core levels after adsorption of compounds of S on bare NiSi(010), in the setting Pnma, whose b is the shortest axis, changing the ligands", "Core levels after adsorption of the compounds MF4 on bare NiSi(010), in the setting Pnma, whose b is the shortest axis, changing the central atom M", "Core levels after adsorption of SF4 on bare silicides and aluminides, changing the compound"], "slab": "The slab was cut from the bulk crystal, with 5 atomic layers. The lowest 2 are held at the bulk's places. Here its cell has 40 Ni, 40 Si, S and 4 F in all, on 1.13 nm², which makes 0.89 of the added species per nm². This five-layer slab takes a (1×2) distortion of up to 0.5 Å, which is calculated and not a measured one, and an adsorbate can change it. The clean face is metastable, as a rearranged form of a slab of 80 atoms lies about 0.1 eV lower in r²SCAN+rVV10.", "definition": "A binding energy is the energy that takes one electron out of that atom's core shell, with the other electrons relaxed and the nuclei held, as in the main line of an X-ray photoelectron spectrum (XPS). It counts from the Fermi level. For a shift from a gas, the clean face's work function is added. A shift is this line less the other, so that a positive one is a higher binding energy. Its initial-state part is the change in the depth of the shell's Kohn–Sham level without a hole, and its final-state part is the rest, which is negative where the hole is better screened. Satellites, multiplets and vibrations are left out.", "method": "Plane-wave PAW DFT in VASP 6.6.1, in r²SCAN, RPBE and PBEsol, all on that one structure, with a cutoff of 450 eV, real-space projectors, Gaussian smearing of 0.15 eV, a shifted 3×3 mesh, and the Coulomb kernel cut off across the vacuum. The PAW files are Ni, Si_GW, S_GW and F. Each energy is the difference of two self-consistent total energies, with and without the hole (ΔSCF). The hole is spherical and has no spin, and the rest of the core is frozen. The runs have no spin. The electron goes to the Fermi level. Our own classical correction, for a charge and its mirror image with the calculated dipole, takes out the repulsion of the hole's periodic images. Charges are Bader's, from critic2, and count the hole's own. They're only a rough guide to a shift, since a hole makes its atom's basin swell, and the border between two atoms of one element moves easily. So a species' gain of Bader electrons overstates what the hole draws from the slab, most of all where its atom is bonded to the surface. A bond here is a distance within about 0.4 Å of the sum of two covalent radii.", "scale": "The calculation gives only differences, so each functional is made to match one measured line of each element, which no shift depends on: S 2p3/2 at 170.2 eV in H2S gas (as given by Jolly, 1980); F 1s at 694.31 eV in HF gas (as given by Beach, 1985); Ni 2p3/2 at 852.8 eV from the Fermi level in NiAl (as given by Hsu et al., 1988); Si 2p3/2 at 107.1 eV in SiH4 gas (our estimate from the 107.3 eV that Ozaki et al., 2016 give for Si 2p, which we take for the doublet's centre).", "known_errors": "Our lab check was on faces of metals, clean and with atoms or small molecules. r²SCAN missed 19 measured shifts of the substrate's own top atoms by 0.07 eV on average, or 20% of their mean size (RPBE by 0.06 eV and PBEsol by 0.06 eV), and by 0.1 at most, and had the right sign in 15 of the 15 of 0.2 eV or more. It missed 34 binding energies by 0.20 eV on average, or 0.05% (RPBE by 0.26 eV and PBEsol by 0.27 eV), and by 0.7 at most. In a change of those from one species or surface to another it missed by 0.29 eV, or 23% of the changes' mean size. That met our own marks. It had no case like this one, with such a species on this sort of substrate, so these values' errors may be larger. The scale of Ni is set in a metallic crystal, and carries over to other materials less well. On such scales r²SCAN's binding energies of gases were off from measurements by -0.1 to +0.1 eV for Sn, -1.2 to -0.3 eV for Ti, -1.1 to -0.3 eV for Cr, +0.3 to +0.4 eV for Fe and +0.2 to +0.9 eV for Co (at most 0.3%), and no other element was tested. A distance between such a line and another element's has that error too, and shifts between like compounds should be surer. On the molecules by which we chose the PAW files, r²SCAN's shifts differed on average from those of all-electron PySCF, whose whole core relaxes, by 0.29 eV for S (6%; 6 molecules; 0.05 eV in the final-state part alone), 0.03 eV for F (3%; 8 molecules; 0.01 eV in the final-state part alone), 0.08 eV for Ni (8%; 3 molecules; 0.23 eV in the final-state part alone) and 0.18 eV for Si (7%; 6 molecules; 0.11 eV in the final-state part alone). In tests on Al, Cu or Ru, a line moved by 0.02 eV on average and 0.07 at most with the holes twice as far apart, at the same coverage (6 holes, in PBEsol); by 0.01 eV on average and 0.02 at most with a finer k-mesh (6 holes, in PBEsol); by 0.04 eV on average and 0.14 at most with a cutoff of 600 eV and exact projectors (6 holes, in r²SCAN). At the top of a tall species the holes' distance moved one by 0.11 eV. No thicker slab of a metal was tested. No shift of a surface species from a free molecule was checked against measurements, and such a one also has the error of the face's vacuum level. The lines are for this coverage, and include the field of the species in the other cells. In three PBEsol tests outside metals, a quarter of the coverage moved a line by 0.14 to 0.37 eV, or 14 to 27% of the species' change to the vacuum level. A line also depends on its structure: bonds 0.02 Å shorter moved one molecule's Hf 4f by 0.22 eV.", "substrate": {"about": "Its own lines are of a hole in a supercell of 96 atoms of the bulk crystal, at the slab's calculated lattice. The scales' crystals have lattices of their own, so even a pure metal's line can differ a little from the one that sets its scale.", "binding_energy_eV": {"Ni 2p3/2": {"r²SCAN": 853.74, "RPBE": 853.68, "PBEsol": 853.66}, "Si 2p3/2": {"r²SCAN": 99.57, "RPBE": 99.68, "PBEsol": 99.77}}, "clean_face's_work_function_eV": {"r²SCAN": 4.72, "RPBE": 4.54, "PBEsol": 4.73}, "work_function_with_the_species_in_r²SCAN_eV": 5.43}, "lines": [{"line": "S 2p3/2", "atom": "S1", "which_is": "S in SF4, bonded to 4 F, and to 2 Si of the surface", "atoms_like_it_with_itself": 1, "bond_lengths_ang": {"F": [1.63, 1.64, 1.65, 1.87], "surface Si": [2.43, 2.48]}, "height_over_the_clean_face's_outermost_heavy_atom_ang": 1.8, "binding_energy_eV": {"r²SCAN": 166.96, "RPBE": 166.77, "PBEsol": 166.74}, "shifts": [{"from": "free SF4's S bonded to 4 F", "eV": {"r²SCAN": -5.73, "RPBE": -5.69, "PBEsol": -5.58}, "initial-state_part_in_r²SCAN_eV": -1.34, "final-state_part_in_r²SCAN_eV": -4.39}], "in_r²SCAN": {"bader_charge_without_and_with_the_hole_e": [1.65, 1.14], "species'_gain_of_bader_electrons_with_the_hole": 0.85, "correction_for_the_hole's_images_already_included_eV": 0.0}}, {"line": "F 1s", "atom": "F2", "which_is": "F in SF4, bonded to S, and to Ni of the surface", "atoms_like_it_with_itself": 1, "bond_lengths_ang": {"S": [1.87], "surface Ni": [2.05]}, "height_over_the_clean_face's_outermost_heavy_atom_ang": 1.7, "binding_energy_eV": {"r²SCAN": 683.9, "RPBE": 683.83, "PBEsol": 683.96}, "shifts": [{"from": "free SF4's F bonded to S (the one at 692.80 eV in r²SCAN, 1.66 Å from its heavy neighbour)", "eV": {"r²SCAN": -4.18, "RPBE": -4.26, "PBEsol": -4.12}, "initial-state_part_in_r²SCAN_eV": -0.7, "final-state_part_in_r²SCAN_eV": -3.48}], "in_r²SCAN": {"bader_charge_without_and_with_the_hole_e": [-0.64, -0.02], "species'_gain_of_bader_electrons_with_the_hole": 0.49, "correction_for_the_hole's_images_already_included_eV": -0.01}}, {"line": "F 1s", "atom": "F3", "which_is": "F in SF4, bonded to S", "atoms_like_it_with_itself": 3, "bond_lengths_ang": {"S": [1.63]}, "height_over_the_clean_face's_outermost_heavy_atom_ang": 3.0, "binding_energy_eV": {"r²SCAN": 685.08, "RPBE": 685.0, "PBEsol": 685.07}, "shifts": [{"from": "free SF4's F bonded to S (the mean of 3 such atoms, at 694.32 eV in r²SCAN, which lie from 692.80 to 695.08)", "eV": {"r²SCAN": -4.52, "RPBE": -4.53, "PBEsol": -4.44}, "initial-state_part_in_r²SCAN_eV": -1.4, "final-state_part_in_r²SCAN_eV": -3.12}], "in_r²SCAN": {"bader_charge_without_and_with_the_hole_e": [-0.65, 0.02], "species'_gain_of_bader_electrons_with_the_hole": 0.66, "range_of_the_like_atoms'_initial-state_shifts_from_this_one_eV": [-0.21, 0.21], "correction_for_the_hole's_images_already_included_eV": -0.06}}, {"line": "Ni 2p3/2", "atom": "Ni4", "which_is": "surface Ni bonded to 4 Si, and to F of the species", "atoms_like_it_with_itself": 1, "bond_lengths_ang": {"Si": [2.22, 2.27, 2.27, 2.36], "species F": [2.05]}, "height_over_the_clean_face's_outermost_heavy_atom_ang": 0.1, "binding_energy_eV": {"r²SCAN": 852.81, "RPBE": 852.76, "PBEsol": 852.76}, "shifts": [{"from": "the substrate's own line", "eV": {"r²SCAN": -0.93, "RPBE": -0.92, "PBEsol": -0.91}, "initial-state_part_in_r²SCAN_eV": -0.86, "final-state_part_in_r²SCAN_eV": -0.07}], "in_r²SCAN": {"bader_charge_without_and_with_the_hole_e": [-0.3, 0.07], "correction_for_the_hole's_images_already_included_eV": 0.0}}, {"line": "Si 2p3/2", "atom": "Si5", "which_is": "surface Si bonded to 4 Ni and Si, and to S of the species", "atoms_like_it_with_itself": 2, "bond_lengths_ang": {"Ni": [2.28, 2.38, 2.39, 2.39], "Si": [2.48], "species S": [2.48]}, "height_over_the_clean_face's_outermost_heavy_atom_ang": 0.1, "binding_energy_eV": {"r²SCAN": 99.21, "RPBE": 99.3, "PBEsol": 99.43}, "shifts": [{"from": "the substrate's own line", "eV": {"r²SCAN": -0.36, "RPBE": -0.38, "PBEsol": -0.34}, "initial-state_part_in_r²SCAN_eV": -0.25, "final-state_part_in_r²SCAN_eV": -0.11}], "in_r²SCAN": {"bader_charge_without_and_with_the_hole_e": [0.51, -0.32], "range_of_the_like_atoms'_initial-state_shifts_from_this_one_eV": [0.0, 0.05], "correction_for_the_hole's_images_already_included_eV": 0.0}}], "agreement_of_the_functionals": {"shifts_whose_sign_they_agree_on": 5, "shifts_whose_sign_they_disagree_on": 0, "their_mean_span": "0.09 eV, or 3% of the shifts' mean size"}, "clean_face's_top_atoms'_binding_energies_in_r²SCAN_eV": ["Si bonded to 4 Ni and Si, 0.0 Å deep: 98.99", "Ni bonded to 4 Si, 0.0 Å deep: 852.90", "Si bonded to 5 Ni, 0.0 Å deep: 99.49", "Ni bonded to 5 Si, 0.1 Å deep: 852.82", "Ni bonded to 6 Si, 1.4 Å deep: 853.49", "Si bonded to 6 Ni and Si, 1.7 Å deep: 99.35", "Ni bonded to 6 Si, 2.0 Å deep: 853.55"], "structure": {"about": "In Å, with z along the outward normal. The atoms with lines are numbered, and the rest of the species and the slab's nearest atoms follow.", "cell_ang": [[10.179, 0.0, 0.0], [0.0, 11.095, 0.0], [0.0, 0.0, 20.0]], "atoms": ["S1 0.00 0.00 0.00", "F2 -1.12 1.49 -0.11", "F3 -1.01 -0.52 1.17", "Ni4 -0.58 2.66 -1.70", "Si5 -1.31 -1.24 -1.71", "F 0.78 0.81 1.19", "F 1.01 -1.28 0.26", "Si 0.40 3.68 -3.42", "Si -2.00 1.88 -3.29", "Si 1.14 1.18 -1.79", "Ni -3.03 -2.73 -1.81", "Si -1.28 4.92 -1.80", "Ni -2.94 -0.32 -3.16", "Ni -0.40 0.26 -3.33", "Ni -0.53 -3.49 -1.91", "Si 0.46 -1.95 -3.29", "Ni -3.06 3.42 -1.91", "Ni 2.03 3.33 -1.91", "Ni 1.98 -2.74 -1.82", "Si -2.10 -3.81 -3.48", "Si -3.91 1.27 -1.81", "Si -1.37 -0.92 -5.03", "Ni -0.49 2.31 -5.08", "Si 3.73 -1.36 -1.83"]}, "run_times": ["the ground state of a slab in VASP, in PBEsol and then RPBE and then r²SCAN (85 atoms): 1,154 s on 16 vCPUs (Intel Xeon).", "a core hole of a slab in VASP, in PBEsol and then RPBE and then r²SCAN, 5 runs (85 atoms): 1,245 to 1,942 s each on 16 vCPUs (AMD EPYC, Intel Xeon)."]}